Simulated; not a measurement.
{"molecule": "IrO2H", "what": "The cross section and rate for the ionisation of hydridodioxoiridium by electrons, with its polarisability, in the gas", "formula": "HIrO2", "about": "Each species is calculated as one molecule in vacuum, in its lowest form found. Molecules are chosen to fill series, and some have never been made.", "series": ["The ions of MO2H, in the gas", "The ions of IrO2X, in the gas", "The ions of IrOₙH, in the gas", "The ions of IrO2Hₙ, in the gas"], "method": {"structure": "The lowest form found of the neutral, a singlet, from starts that the learned potential OrbMol-v2 proposed. It was relaxed in ωB97X-D3(BJ), in PySCF.", "cross_section": "The binary-encounter-Bethe (BEB) model of Kim and Rudd (Phys. Rev. A 50, 3954), a formula with no fitted constant, on the binding and kinetic energies of Hartree–Fock orbitals from PySCF 2.15.1. Those are in def2-TZVP. The level with the largest share (96%) of the orbital that ωB97X-D3(BJ)'s ion lacks is moved to ωB97M-V's vertical ionisation energy, as is any that lies above that, and the others keep Hartree–Fock's energies, which are often too deep. The rates depend strongly on those levels, so they're rougher than the peak. It's the total over all the ions that a collision gives, but leaves out excitation followed by autoionisation. Orbitals of like energies are listed together. Atoms beyond Ne have that basis uncontracted, and SBKJC core potentials, after Huo and Kim (Chem. Phys. Lett. 319, 576). Ionisation from those cores is left out.", "on_G₀W₀'s_levels": "The same sum, on ωB97X-D3(BJ)'s orbitals in that basis, with their binding energies from PySCF's G₀W₀ (density-fitted, by analytic continuation), and with no level moved. Each estimates a band of the photoelectron spectrum, without spin–orbit coupling, though beyond about 20 eV a real band often breaks up into satellites. Levels that DFT puts deeper than 40 eV only keep DFT's energies, and are marked so. A level's make-up is Löwdin's, in the free atoms' orbitals.", "dipole_and_polarisability": "ωB97M-V without its VV10 term, in PySCF, with all electrons in x2c-TZVPPall and diffuse functions. The polarisability is the electronic part alone, from the dipole in small static fields."}, "checks_against_measurements": ["On 1 measured peak cross section of a transition metal's compound, BEB on Hartree–Fock's levels is off by 0.30 Å² (2.0%), but that is too few to judge. BEB on G₀W₀'s levels is off by 9.7%.", "The rates, and the cross sections away from the peak, aren't checked.", "On 23 measured first photoelectron bands of transition metals' compounds (mostly closed shells), G₀W₀ is off by a mean of 0.25 eV (2.6%) and at most 0.7 eV, which passes the limit of 5% that was set beforehand. Their deeper levels aren't checked.", "On 16 measured polarisabilities (of hydrides, halides, three metallocenes and OsO4), ωB97M-V is off by a mean of 0.31 Å³ (3.6%), which passes the limit of 6% that was set beforehand, as do its trends. It had no case like this one, so this counts as unchecked."], "vertical_ionisation_energy_eV": {"ωB97M-V": 11.17, "PBE0-D3(BJ)": 11.02, "r²SCAN-D4": 10.85, "B2GP-PLYP-D3(BJ)": 10.77, "CCSD(T)": 10.91}, "Hartree–Fock_orbitals_[binding_eV,kinetic_eV,electrons]": [[12.6, 48.2, 2, "moved to the ionisation energy"], [13.0, 60.5, 2], [14.1, 50.2, 2], [14.8, 68.3, 2], [15.7, 59.1, 2], [17.0, 42.9, 2], [17.4, 53.7, 2], [18.0, 58.3, 2], [19.8, 65.3, 2], [35.0, 85.3, 2], [37.1, 77.7, 2], [71.0, 60.8, 4], [72.2, 59.8, 2], [119.1, 46.1, 2], [561.9, 794.7, 4]], "BEB_cross_section_Å²": {"12 eV": 0.0646, "15 eV": 0.447, "20 eV": 1.74, "30 eV": 4.11, "50 eV": 6.32, "70 eV": 7.05, "100 eV": 7.23, "200 eV": 6.24, "500 eV": 3.93, "1000 eV": 2.45}, "its_peak": {"eV": 94, "Å²": 7.24}, "BEB_rate_coefficient_for_Maxwellian_electrons_m³_per_s": {"kT = 2 eV": {"value": 6.8e-17, "with_the_methods'_highest_and_lowest_ionisation_energies": [6.8e-17, 8e-17]}, "kT = 3 eV": {"value": 7.4e-16, "with_the_methods'_highest_and_lowest_ionisation_energies": [7.4e-16, 8.2e-16]}, "kT = 5 eV": {"value": 6.2e-15, "with_the_methods'_highest_and_lowest_ionisation_energies": [6.2e-15, 6.6e-15]}, "kT = 10 eV": {"value": 4e-14, "with_the_methods'_highest_and_lowest_ionisation_energies": [4e-14, 4.1e-14]}}, "on_G₀W₀'s_levels": {"G₀W₀_levels_[binding_eV,kinetic_eV,electrons,make-up]": [[11.0, 47.7, 2, "58% Ir 5d, 25% Ir 6s"], [11.4, 62.0, 2, "56% Ir 5d, 43% O 2p"], [13.0, 70.8, 2, "97% O 2p"], [13.2, 54.0, 2, "81% O 2p"], [13.6, 58.8, 2, "55% O 2p, 44% Ir 5d"], [15.3, 42.6, 2, "41% Ir 5d, 32% H 1s"], [15.8, 55.6, 2, "53% O 2p, 46% Ir 5d"], [16.3, 59.1, 2, "50% O 2p, 45% Ir 5d"], [17.0, 64.4, 2, "51% O 2p, 32% Ir 5d"], [29.3, 86.9, 2, "92% O 2s"], [31.2, 78.8, 2, "73% O 2s"], [62.8, 61.1, 4, "99% Ir 5p", "DFT's"], [64.8, 60.0, 2, "96% Ir 5p", "DFT's"], [106.7, 46.9, 2, "97% Ir 5s", "DFT's"], [525.3, 793.9, 4, "100% O 1s", "DFT's"]], "BEB_cross_section_Å²": {"12 eV": 0.12, "15 eV": 0.805, "20 eV": 2.6, "30 eV": 5.25, "50 eV": 7.66, "70 eV": 8.39, "100 eV": 8.5, "200 eV": 7.22, "500 eV": 4.49, "1000 eV": 2.79}, "its_peak": {"eV": 88, "Å²": 8.53}, "BEB_rate_coefficient_for_Maxwellian_electrons_m³_per_s": {"kT = 2 eV": 1.2e-16, "kT = 3 eV": 1.2e-15, "kT = 5 eV": 8.9e-15, "kT = 10 eV": 5.2e-14}, "agreement": "Its first level, at 10.98 eV, is 3% below ωB97M-V's vertical ionisation energy without its spin–orbit shift. Its peak is 18% above that on Hartree–Fock's levels, and its rate at kT = 3 eV is 57% above theirs."}, "in_ωB97M-V": {"dipole_moment_D": 0.66, "mean_polarisability_Å³": 6.28}, "atoms_in_ωB97X-D3(BJ)_Å": "Ir 0.000 0.000 0.000; O -0.054 0.903 -1.403; O 0.892 -0.544 1.302; H -1.442 -0.627 0.169", "run_times": ["ωB97X-D3(BJ) relaxations of a neutral species, with its vibrations, and its single points in four functionals and with spin–orbit coupling, and its ions at that structure, its Hartree–Fock orbitals and its dipole in small fields, in PySCF (4 atoms): 515 s on 4 vCPUs (AMD EPYC).", "a repeat of a neutral's Hartree–Fock orbitals, in PySCF (4 atoms): 9 s on 16 vCPUs (AMD EPYC).", "ωB97X-D3(BJ) single points of a neutral and its cation, with the neutral's Hartree–Fock orbitals and G0W0 levels, in PySCF (4 atoms): 14 s on 4 vCPUs (AMD EPYC)."]}